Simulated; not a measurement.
{"formula": "CrPd3Au4", "space_group": "Immm", "property": "relaxed structure and formation energy", "method": {"name": "r²SCAN", "program": "dft", "known_error": "On magnetic metals in our tests, it missed measured formation enthalpies by 0.08 eV per atom and volumes by 2% on average. Its competing phases and elements may have used any of our builds. Put on one zero, their energies agreed within 0.13 meV per atom in nine of ten, but about one magnetic run in fifty ended in another state."}, "notes": ["A learned potential took the relaxation's first steps, and DFT finished it. No distortion of lower symmetry was looked for, except any that an order of spins or orbitals brings, so the crystal may be unstable against one.", "The values with spin–orbit coupling rest on a further run, with no atom moved and the spins started along c. All the others leave it out.", "The hull is built from a list of measured and predicted phases of these elements, in the same method. Most of those were relaxed by a learned potential and then loosely by DFT, which in a few left the potential's cell as it was.", "In our tests the cohesive energies of 22 transition metals missed by 0.4 eV per atom on average, and a compound carries its elements' errors in proportion.", "The states at the Fermi level are averaged over about 0.1 eV.", "A label such as Pd1 counts that element's sites, in the structure's order.", "The formation energy is relative to antiferromagnetic bcc Cr, fcc Pd (ferromagnetic in r²SCAN, unlike the real metal; the moments lower that metal by about 10 meV per Pd atom) and fcc Au.", "Our list of phases has no other structure of this formula, so none was compared.", "r²SCAN puts the magnetic metals Cr, Fe and Co too low in energy beside many of their compounds, so one that has been made can seem unstable, most of all where that element is among its competing phases. In our tests, the formation energies of CoSb, Co₂P, Zr₂Co, HfCo₂, FeGe, FeSi and Cr₃Si lay about 0.1 to 0.2 eV per atom above measured ones, but those of Pt's alloys with Cr or Fe (CrPt₃, FePt, FePt₃ and Fe₃Pt) lay about as far below.", "r²SCAN can give a metal moments that are too large, or that the real one lacks, and can choose the wrong order."], "values": {"formation_energy_eV_per_atom": -0.14, "energy_above_hull_meV_per_atom": 3, "cohesive_energy_eV_per_atom": 3.82, "band_gap_eV": 0.0, "states_at_fermi_level_per_eV_per_atom": 0.42, "unenhanced_sommerfeld_coefficient_mJ_per_K2_per_mol_of_atoms": 1.0, "density_g_per_cm3": 14.88, "volume_Å3_per_atom": 16.17, "magnetic_order": "antiferromagnetic", "kind_of_order_is_decided_in_this_method": true, "net_moment_μB_per_formula_unit": 0.0, "formation_energy_with_spin_orbit_eV_per_atom": -0.146, "band_gap_with_spin_orbit_eV": 0.0, "states_at_fermi_level_with_spin_orbit_per_eV_per_atom": 0.44, "dimensions_of_bonding": 3, "is_polar": false, "nearest_neighbours_Å": {"Pd–Au": 2.77, "Cr–Pd": 2.79, "Au–Au": 2.82}, "neighbours": {"Cr": "8 Pd (4 at 2.79 and 4 at 2.82 Å) and 4 Au at 2.80 Å [cuboctahedron]", "Pd1": "4 Au at 2.77 Å, 4 Pd at 2.81 Å and 4 Cr at 2.82 Å [cuboctahedron]", "Pd2": "2 Cr at 2.79 Å, 2 Pd at 2.81 Å and 8 Au (4 at 2.82, 2 at 2.89 and 2 at 2.90 Å) [cuboctahedron]", "Au1": "8 Au (4 at 2.82, 2 at 2.88 and 2 at 2.93 Å) and 4 Pd (2 at 2.89 and 2 at 2.90 Å) [cuboctahedron]", "Au2": "6 Pd (2 at 2.77 and 4 at 2.82 Å), 2 Cr at 2.80 Å and 4 Au (2 at 2.88 and 2 at 2.93 Å) [cuboctahedron]"}, "shortest_distances_of_other_pairs_Å": {"Cr–Cr": 3.96}, "lowest_mixture_of_other_formulas": [{"formula": "Pd3Au8", "space_group": "C2/m", "share_of_atoms": 0.516, "formation_energy_eV_per_atom": -0.099, "structure_is_from": "Alexandria"}, {"formula": "CrPd2Au", "space_group": "P4/mmm", "share_of_atoms": 0.469, "formation_energy_eV_per_atom": -0.19, "structure_is_from": "Alexandria"}, {"formula": "CrAu", "space_group": "P4/mmm", "share_of_atoms": 0.016, "formation_energy_eV_per_atom": -0.147, "structure_is_by_analogy": true}], "energy_above_that_mixture_meV_per_atom": 3}, "structure": {"cell": {"a": 3.961, "b": 4.026, "c": 16.22}, "sites": [["Cr", "2a", 0, 0, 0], ["Pd", "2c", 0.5, 0.5, 0], ["Pd", "4j", 0.5, 0, 0.1209], ["Au", "4i", 0, 0, 0.2513], ["Au", "4j", 0.5, 0, 0.3802]], "relaxed_in": "r²SCAN", "before_relaxation": {"source": "a guess, made by putting other elements into another crystal's structure, and relaxing or resizing it with learned potentials", "space_group": "Immm", "cell": {"a": 3.915, "b": 4.056, "c": 16.315}, "sites": [["Cr", "2a", 0, 0, 0], ["Pd", "2c", 0.5, 0.5, 0], ["Pd", "4j", 0.5, 0, 0.1204], ["Au", "4i", 0, 0, 0.2516], ["Au", "4j", 0.5, 0, 0.3802]]}}, "notes_on_the_results": {"notes": ["The relaxed crystal is itself among the listed phases, one built by analogy with a form of ZrPd₃Au₄."]}, "run_times": {"relaxation_and_ground_state": ["The learned potential PET-OMat, first guess at the structure, which DFT may not use (8 atoms): 17 s on 4 vCPUs (AMD EPYC).", "r²SCAN single point, 5 runs (8 atoms, spin-polarised): from 6 s (64 k-points) to 13 s (480 k-points, light settings) on 4 vCPUs (AMD EPYC), summing to 53 s.", "r²SCAN single point, 6 runs (spin-polarised): from 14 s to 20 s (both of those: 16 atoms, 200 k-points, light settings) on 16 vCPUs (AMD EPYC), summing to 1.7 min.", "r²SCAN relaxation, 2 runs (spin-polarised, 5 steps): 15 s (8 atoms, 320 k-points) and 39 s (16 atoms, 192 k-points) on 16 vCPUs (AMD EPYC).", "r²SCAN single point with band energies (16 atoms, 324 k-points, bands at 244 k-points, spin-polarised): 77 s on 16 vCPUs (AMD EPYC).", "r²SCAN single point with density of states (16 atoms, 75 k-points, 600-point k-mesh for the density of states, spin-polarised): 34 s on 16 vCPUs (AMD EPYC).", "r²SCAN+SOC single point with density of states (16 atoms, 75 k-points, 600-point k-mesh for the density of states): 2.2 min on 16 vCPUs (AMD EPYC).", "Together these used 1.8 vCPU-hours."]}}